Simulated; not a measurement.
{"formula": "Cr3Se8", "space_group": "R-3", "property": "magnetic ground state among collinear orders", "method": {"name": "r²SCAN", "program": "dft", "known_error": "On metals of V to Ni other than oxides and halides in our tests, it told rightly whether a magnet has a net moment or is an antiferromagnet in 82 of 96, made strong magnets' net moments 14% too large on average, and gave moments to 13 of 22 that have no magnetic order. Its competing phases and elements may have used any of our builds. Put on one zero, their energies agreed within 0.13 meV per atom in nine of ten, but about one magnetic run in fifty ended in another state."}, "notes": ["The moments are spins alone, and a site's is that within a sphere whose radius is about 0.4 of its atom's shortest bond.", "A label such as Se1 counts that element's sites, in the structure's order.", "Moments that are too large can reverse the polarisation's sign, as they do in iron.", "In our tests r²SCAN made most magnetic metals' net moments too large, a few by over half. A weak moment can be several times too large, and even a large one may not be real."], "caution": "Some of these results are doubtful; see the notes after them.", "structure": {"cell": {"a": 8.568, "c": 10.858}, "sites": [["Cr", "9d", 0.5, 0, 0.5], ["Se", "6c", 0, 0, 0.128], ["Se", "18f", 0.0142, 0.2605, 0.3683]], "relaxed_in": "r²SCAN", "starting_structure": "a calculated one from the Alexandria database"}, "values": {"magnetic_order": "ferromagnetic", "kind_of_order_is_decided_in_this_method": true, "net_moment_μB_per_formula_unit": 8.01, "magnetisation_T": 0.41, "site_moments_μB": {"Cr": 2.84, "Se1": -0.31, "Se2": -0.07}, "list_of_orders": [{"order": "parallel spins", "energy_meV_per_magnetic_atom": 0}, {"order": "spins opposed in 1/3 of the Cr–Cr pairs at 4.28 Å, 1/3 at 4.38 Å and 1/3 at 6.13 Å", "energy_meV_per_magnetic_atom": 43}, {"order": "spins opposed in 1/3 of the Cr–Cr pairs at 4.28 Å, 1/6 at 4.38 Å and half at 6.13 Å", "energy_meV_per_magnetic_atom": 57}, {"order": "spins opposed in 2/3 of the Cr–Cr pairs at 4.28 Å, 1/3 at 4.38 Å and 2/3 at 6.13 Å", "energy_meV_per_magnetic_atom": 72}]}, "ground_state": {"method": "r²SCAN", "program": "dft", "energy_above_hull_meV_per_atom": 31}, "notes_on_the_results": {"notes": ["By their coarse meshes of k-points, the list's energies can be several meV off.", "The polarisation is averaged over about 0.1 eV, and is negative since it favours the minority spin.", "This is the lowest state found from eight collinear starts. The list's distances and energies, per Cr, are from rougher runs with fewer k-points, on the structure relaxed from parallel spins. With the two compared states relaxed and with the full k-points, the best other state lies 36 meV per Cr higher. The list leaves out further states, from +101 up.", "The minority spin has a gap of 0.53 eV, with the Fermi level within 0.05 eV of its lower edge.", "The ground state's bands, in r²SCAN, touch or overlap only slightly, and that functional can close a real gap."]}}